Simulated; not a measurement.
{"formula": "TlHgIF2", "space_group": "P2_1/m", "property": "relaxed structure and formation energy", "method": {"name": "r²SCAN+rVV10", "program": "our DFT code", "known_error": "On layered crystals in our tests, it missed measured formation enthalpies by 0.08 eV per atom and volumes by 1.9% on average; but in 131 F-rich crystals, r²SCAN+rVV10, mostly without a U, made every volume smaller than the measured one, by 6% on average. Its competing phases and elements may have used any of our builds. Put on one zero, their energies agreed within 0.13 meV per atom in nine of ten, but about one magnetic run in fifty ended in another state."}, "notes": ["The values with spin–orbit coupling rest on a further run, with no atom moved. All the others leave it out. In our tests on six compounds, our DFT code and VASP differed by 0.01 eV per atom on average in the coupling's effect on the formation energy.", "The hull is built from a list of measured and predicted phases of these elements, in the same method. Most of those were relaxed by a learned potential and then loosely by DFT, which in a few left the potential's cell as it was.", "Without spin–orbit coupling, which lowers free atoms of Tl, Pb, Bi and Po, the cohesive energy is too high.", "A label such as F1 counts that element's sites, in the structure's order.", "Our list of phases has no other structure of this formula, so none was compared.", "Without spin–orbit coupling, the gap in r²SCAN+rVV10 of a halide of Tl or Pb is typically about 10% too narrow.", "With spin–orbit coupling a gap in r²SCAN+rVV10 is usually too narrow, so it needn't be nearer the real one than the gap without."], "values": {"formation_energy_eV_per_atom": -1.338, "energy_above_hull_meV_per_atom": 38, "cohesive_energy_eV_per_atom": 2.6, "band_gap_eV": 1.63, "gap_is_direct": false, "least_direct_gap_eV": 1.99, "density_g_per_cm3": 7.75, "volume_Å3_per_atom": 24.43, "magnetic_order": "none", "formation_energy_with_spin_orbit_eV_per_atom": -1.293, "band_gap_with_spin_orbit_eV": 1.51, "least_direct_gap_with_spin_orbit_eV": 1.77, "dimensions_of_bonding": 2, "is_polar": false, "nearest_neighbours_Å": {"Hg–F": 2.21, "Tl–F": 2.54, "Hg–I": 2.68}, "neighbours": {"Tl": "4 F (2 at 2.54, 1 at 2.67 and 1 at 2.80 Å) and 3 I (2 at 3.60 and 1 at 3.66 Å)", "Hg": "4 F (1 at 2.21, 1 at 2.40 and 2 at 2.48 Å) and 3 I (1 at 2.68 and 2 at 3.45 Å)", "I": "3 Hg (1 at 2.68 and 2 at 3.45 Å) and 3 Tl (2 at 3.60 and 1 at 3.66 Å)", "F1": "3 Hg (1 at 2.21 and 2 at 2.48 Å) and 1 Tl at 2.80 Å", "F2": "1 Hg at 2.40 Å and 3 Tl (2 at 2.54 and 1 at 2.67 Å)"}, "shortest_distances_of_other_pairs_Å": {"Hg–Hg": 3.79, "Tl–Tl": 3.92}, "lowest_mixture_of_other_formulas": [{"formula": "Tl3F5", "space_group": "Pnma", "share_of_atoms": 0.4, "formation_energy_eV_per_atom": -2.031, "structure_is_from": "Alexandria"}, {"formula": "HgI2", "space_group": "Cmc2_1", "share_of_atoms": 0.3, "formation_energy_eV_per_atom": -0.332, "structure_is_from": "the Materials Project"}, {"formula": "HgF", "space_group": "I4/mmm", "share_of_atoms": 0.2, "formation_energy_eV_per_atom": -1.377, "structure_is_from": "the Materials Project"}, {"formula": "TlF", "space_group": "Pbcm", "share_of_atoms": 0.1, "formation_energy_eV_per_atom": -1.889, "structure_is_from": "the Materials Project"}], "energy_above_that_mixture_meV_per_atom": 38}, "structure": {"cell": {"a": 6.643, "b": 4.302, "c": 8.739, "beta": 101.98}, "sites": [["Tl", "2e", 0.1992, 0.25, 0.4163], ["Hg", "2e", 0.1904, 0.25, 0.9208], ["I", "2e", 0.5341, 0.25, 0.8052], ["F", "2e", 1.0002, 0.25, 0.1011], ["F", "2e", 1.0037, 0.25, 0.6538]], "relaxed_in": "r²SCAN+rVV10", "before_relaxation": {"source": "a calculated one from the Alexandria database", "space_group": "P2_1/m", "cell": {"a": 7.322, "b": 4.805, "c": 8.32, "beta": 94.16}, "sites": [["Tl", "2e", 0.1789, 0.25, 0.3941], ["Hg", "2e", 0.1647, 0.25, 0.8978], ["I", "2e", 0.488, 0.25, 0.7766], ["F", "2e", 0.9744, 0.25, 0.0893], ["F", "2e", 0.9745, 0.25, 0.6454]]}}, "notes_on_the_results": {"notes": ["DFT reaches this structure both by itself and after a learned potential has taken the relaxation's first steps. No distortion of lower symmetry was looked for, except any that an order of spins or orbitals brings, so the crystal may be unstable against one.", "Through its 3 I and 4 F, Tl shares a face with 1 Hg, edges with 6 Tl and 3 Hg, and corners with 6 Hg. Through its 3 I and 4 F, Hg shares a face with 1 Tl, edges with 3 Tl and 6 Hg, and corners with 6 Tl.", "The strongest bonds, judged by their lengths, form layers, and the shortest contact between those is Hg–I at 3.45 Å. The longer bonds between the layers would make it count as three-dimensional if all were about 0.1 Å shorter, so calling it layered says little about how firmly the layers hold.", "The formation energy is relative to hcp Tl, solid Hg, solid I₂ and F₂ molecules.", "No moments survive from a start with parallel spins.", "The band gap is indirect, from the zone-boundary point k = (0.5, 0, −0.5) to the zone-boundary point k = (0, 0, 0.5). The least direct gap lies at the zone-boundary point k = (0, 0, 0.5). Here k is in the reciprocal axes of the conventional cell."]}, "run_times": {"relaxation_and_ground_state": ["The learned potential PET-MAD, first guess at the structure, which DFT may not use (10 atoms): 16 s on 4 vCPUs (AMD EPYC).", "Our DFT code, r²SCAN+rVV10 single point, 3 runs (10 atoms): from 16 s (24 k-points) to 25 s (32 k-points, spin-polarised) on 4 vCPUs (Intel Xeon), summing to 65 s.", "Our DFT code, r²SCAN+rVV10 relaxation, 3 runs (10 atoms): from 6 s (48 k-points, 2 steps) to 17 s (36 k-points, 17 steps) on 16 vCPUs, summing to 34 s.", "Our DFT code, r²SCAN+rVV10 relaxation, 2 runs (10 atoms, 24 k-points): 23 s (4 steps) and 33 s (11 steps) on 4 vCPUs (Intel Xeon).", "Our DFT code, r²SCAN+rVV10 single point with band energies (10 atoms, 48 k-points, bands at 109 k-points): 14 s on 16 vCPUs (Intel Xeon).", "Our DFT code, r²SCAN+rVV10 single point with band energies (10 atoms, 48 k-points, bands at 30 k-points): 20 s on 4 vCPUs (Intel Xeon).", "Our DFT code, r²SCAN+rVV10+SOC single point with band energies, 2 runs (10 atoms, 24 k-points): 7 s (with a search for the band edges over many further k-points) and 9 s (bands at 14 k-points) on 16 vCPUs (Intel Xeon).", "Together these used 28 vCPU-minutes."]}}